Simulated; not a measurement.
{"formula": "Pu4Fe3Al16", "space_group": "P4/mmm", "property": "relaxed structure and formation energy", "method": {"name": "r²SCAN", "program": "dft", "known_error": "On compounds of Pa to Cm in our tests, with or without rVV10, it missed over 50 measured formation enthalpies by 0.07 to 0.08 eV per atom and 147 volumes by 2.2% on average."}, "notes": ["A learned potential took the relaxation's first steps, and DFT finished it. No distortion of lower symmetry was looked for, except any that an order of spins or orbitals brings, so the crystal may be unstable against one.", "The values with spin–orbit coupling rest on a further run, with no atom moved and the spins started along c. All the others leave it out. With Pa to Cm we haven't tested the coupling's effect on the formation energy against measurement, and it can differ much between functionals and between programs.", "The hull is built from a list of measured and predicted phases of these elements, in the same method. Most of those were relaxed by a learned potential and then loosely by DFT, which in a few left the potential's cell as it was.", "In our tests the cohesive energies of 22 transition metals missed by 0.4 eV per atom on average, and a compound carries its elements' errors in proportion.", "In our tests the cohesive energies of Th to Cm missed by up to 1 eV per atom.", "The density takes Pu's mass number as 244.", "The states at the Fermi level are averaged over about 0.1 eV.", "A label such as Fe1 counts that element's sites, in the structure's order.", "Our list of phases has no other structure of this formula, so none was compared.", "r²SCAN puts the magnetic metals Cr, Fe and Co too low in energy beside many of their compounds, so one that has been made can seem unstable, most of all where that element is among its competing phases. In our tests, the formation energies of CoSb, Co₂P, Zr₂Co, HfCo₂, FeGe, FeSi and Cr₃Si lay about 0.1 to 0.2 eV per atom above measured ones, but those of Pt's alloys with Cr or Fe (CrPt₃, FePt, FePt₃ and Fe₃Pt) lay about as far below.", "A partly filled 5f shell has several states in r²SCAN, and a calculation can end in one that is up to 0.1 eV per atom above the lowest, with another gap and another ranking of the magnetic orders. In our tests, r²SCAN's volumes for metals with moments on plutonium ran from 6% too small to 10% too large.", "The moments on plutonium are the spins alone, without the orbital moment, which opposes the spin and is usually as large or larger. The real moments on plutonium, and their order, may be quite different, and in many such metals they vanish. With five 5f electrons plutonium's real moment is about 1 μB at most, and with six it is zero, so a larger spin here doesn't mean a larger real moment.", "Plutonium has no stable isotope, so this crystal is radioactive.", "DFT can miss strong correlation in the 5f bands of plutonium, so the real states at the Fermi level may be quite different.", "r²SCAN can give a metal moments that are too large, or that the real one lacks, and can choose the wrong order."], "caution": "Some of these results are doubtful; see the notes after them.", "structure": {"cell": {"a": 6.048, "c": 11.167}, "sites": [["Pu", "4i", 0, 0.5, 0.1913], ["Fe", "1a", 0, 0, 0], ["Fe", "2e", 0, 0.5, 0.5], ["Al", "2g", 0, 0, 0.2116], ["Al", "2h", 0.5, 0.5, 0.1926], ["Al", "4j", 0.2754, 0.2754, 0], ["Al", "8r", 0.2517, 0.2517, 0.3809]], "relaxed_in": "r²SCAN", "before_relaxation": {"source": "a calculated one from the Alexandria database", "space_group": "P4/mmm", "cell": {"a": 6.053, "c": 11.105}, "sites": [["Pu", "4i", 0, 0.5, 0.1915], ["Fe", "1a", 0, 0, 0], ["Fe", "2e", 0, 0.5, 0.5], ["Al", "2g", 0, 0, 0.2134], ["Al", "2h", 0.5, 0.5, 0.2003], ["Al", "4j", 0.2742, 0.2742, 0], ["Al", "8r", 0.2505, 0.2505, 0.3829]]}}, "values": {"formation_energy_eV_per_atom": -0.351, "energy_above_hull_meV_per_atom": 19, "cohesive_energy_eV_per_atom": 4.02, "band_gap_eV": 0.0, "states_at_fermi_level_per_eV_per_atom": 0.54, "unenhanced_sommerfeld_coefficient_mJ_per_K2_per_mol_of_atoms": 1.27, "density_g_per_cm3": 6.41, "volume_Å3_per_atom": 17.76, "magnetic_order": "ferrimagnetic", "kind_of_order_is_decided_in_this_method": true, "net_moment_μB_per_formula_unit": 1.3, "formation_energy_with_spin_orbit_eV_per_atom": -0.357, "band_gap_with_spin_orbit_eV": 0.0, "states_at_fermi_level_with_spin_orbit_per_eV_per_atom": 0.63, "dimensions_of_bonding": 3, "is_polar": false, "nearest_neighbours_Å": {"Fe–Al": 2.36, "Al–Al": 2.66, "Pu–Al": 3.01}, "neighbours": {"Pu": "12 Al (4 at 3.01, 2 at 3.02 and 6 at 3.03 Å)", "Fe1": "6 Al at 2.36 Å [octahedron]", "Fe2": "8 Al at 2.52 Å [cube]", "Al1 and Al3": "1 Fe at 2.36 Å, 4 Al at 2.72 to 2.88 Å and 4 Pu at 3.03 Å", "Al2": "8 Al (4 at 2.88 and 4 at 2.99 Å) and 4 Pu at 3.02 Å [cuboctahedron]", "Al4": "2 Fe at 2.52 Å, 7 Al at 2.66 to 3.04 Å and 2 Pu at 3.01 Å"}, "shortest_distances_of_other_pairs_Å": {"Pu–Fe": 3.45}, "lowest_mixture_of_other_formulas": [{"formula": "PuFe2Al10", "space_group": "Cmcm", "share_of_atoms": 0.396, "formation_energy_eV_per_atom": -0.284, "structure_is_by_analogy": true}, {"formula": "PuAl2", "space_group": "Fd-3m", "share_of_atoms": 0.378, "formation_energy_eV_per_atom": -0.478, "structure_is_from": "the Materials Project"}, {"formula": "PuFe4Al8", "space_group": "I4/mmm", "share_of_atoms": 0.226, "formation_energy_eV_per_atom": -0.338, "structure_is_by_analogy": true}], "energy_above_that_mixture_meV_per_atom": 19}, "notes_on_the_results": {"notes": ["The formation energy is relative to distorted δ-Pu (not its usual form, antiferromagnetic in r²SCAN, unlike the real metal), ferromagnetic bcc Fe and fcc Al.", "In its magnetic order, a distortion shifts atoms by up to 0.01 Å, which is averaged out in the structure that is given."]}, "run_times": {"relaxation_and_ground_state": ["The learned potential PET-OMat, first guess at the structure, which DFT may not use (23 atoms): 8 s on 4 vCPUs (AMD EPYC).", "r²SCAN single point (23 atoms, 32 k-points, spin-polarised): 95 s on 4 vCPUs (Intel Xeon).", "r²SCAN single point, 39 runs (spin-polarised): from 13 s (23 atoms, 64 k-points, light settings) to 7.0 min (23 atoms, 256 k-points) on 16 vCPUs, summing to 46 min.", "r²SCAN relaxation, 4 runs (spin-polarised): from 3.2 min (23 atoms, 100 k-points, 6 steps) to 22 min (46 atoms, 54 k-points, 6 steps) on 16 vCPUs, summing to 39 min.", "r²SCAN single point with band energies (23 atoms, 256 k-points, bands at 135 k-points, spin-polarised): 11 min on 16 vCPUs (Intel Xeon).", "r²SCAN single point with density of states (23 atoms, 75 k-points, 600-point k-mesh for the density of states, spin-polarised): 50 s on 16 vCPUs (AMD EPYC).", "r²SCAN+SOC single point with density of states (23 atoms, 75 k-points, 600-point k-mesh for the density of states): 14 min on 16 vCPUs (Intel Xeon).", "Together these used 29 vCPU-hours."]}}